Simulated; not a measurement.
{"formula": "Cu2Ag5", "space_group": "I4/mmm", "property": "optical response and colour of a metal", "method": {"name": "r²SCAN", "program": "dft", "known_error": "In our tests on 21 metals, its reflectance near 633 nm missed the measured one by 4 percentage points in the median, but by 19 to 28 in copper, TiN and AuAl₂, and in an earlier test by 38 in VN."}, "notes": ["The spectrum is that of independent particles, without local fields or spin–orbit coupling. The free electrons' damping isn't calculated, but taken as 0.1 eV. The transitions between bands are smeared by 0.1 eV, and their lifetimes, which would smooth peaks and dips, are left out.", "A reflectance is a flat surface's at normal incidence, and the colour is that of its mirror reflection in daylight. They and ε are means over polarisations. The film is free-standing and has that mean ε, and the sunlight is AM1.5G. The sphere is far smaller than the wavelength, and a value for a range is a mean over photon energy.", "r²SCAN puts the filled d bands of Cu and Ag too high, so any transitions from them begin too low, in a true metal by some tenths of an eV.", "The lowest plasmon is taken as the first energy at which ε₁ rises through zero with an ε₂ under 2, or under 5 if that zero is sharp."], "structure": {"cell": {"a": 2.869, "c": 26.568}, "sites": [["Cu", "4e", 0, 0, 0.2761], ["Ag", "2a", 0, 0, 0], ["Ag", "4e", 0, 0, 0.1574], ["Ag", "4e", 0, 0, 0.4214]], "relaxed_in": "r²SCAN", "starting_structure": "a calculated one from the Open Quantum Materials Database"}, "values": {"unscreened_plasma_energy_of_free_electrons_eV": 8.73, "least_unscreened_plasma_energy_over_polarisations_eV": 8.34, "polarisation_of_plasmon_and_onset": "none, as they are those of the mean ε", "lowest_plasmon_eV": null, "interband_onset_eV": null, "reflectance_percent": {"450 nm": 68, "550 nm": 83, "633 nm": 91, "650 nm": 92}, "permittivity_at_633_nm": {"ε1": -15, "ε2": 2.9}, "interband_ε2": {"0.5 eV": 14, "0.75 eV": 8.7, "1 eV": 5.1, "1.25 eV": 1.9, "1.5 eV": 1.1, "2 eV": 2.1, "3 eV": 3.0, "5 eV": 4.0}, "plasmonic_quality_−ε1/ε2_at_633_nm": 5.1, "colour_CIELAB": {"L*": 93, "a*": 0, "b*": 12, "C*": 12}, "sunlight_absorbed_by_an_opaque_piece_percent": 13, "daylight_through_a_10_nm_film_percent": 53, "width_of_hyperbolic_range_eV": 0.0, "absorption_of_a_small_sphere_in_water_um2_per_um3": {"400 to 700 nm": 40, "700 to 1350 nm": 0.6}, "mean_interband_ε2_from_800_to_2500_nm": 5.3}, "ground_state": {"method": "r²SCAN", "program": "dft", "energy_above_hull_meV_per_atom": 45, "magnetic_order": "none"}, "notes_on_the_results": {"notes": ["The free electrons' plasma energy is 8.73 eV (8.9 across c and 8.3 along c). The mean ε₁ first rises through zero at 3.70 eV, but with an ε₂ of 4.1 that is too damped to count as a plasmon. With such a loss a zero counts only if its width is under a fifth of its energy, and this one's width is 1.86 eV. The mean ε has no plasmon up to 23 eV.", "Up to 8 eV, the mean ε₂ of the transitions between bands has a local peak of 5.9 at 4.1 eV. It is already over 1 at 0.3 eV, the lowest energy that is looked at, so no onset is given.", "Between 0.5 and 5 eV, a small sphere of it in water absorbs with its most prominent peak at 3.04 eV, where its cross-section for each volume is 100 μm² per μm³ and ε is −3.4 + 3.0i. The sphere's plasmon needs ε₁ near −3.5 and a small ε₂.", "From 3.91 eV to 4.02 eV, ε₁ is negative for one polarisation and positive for another, and that is the widest of several such stretches. But to count as hyperbolic it has to be larger in size than ε₂ in both, and no such range is 0.05 eV wide. Within that stretch it comes nearest at 3.97 eV, where ε is 0.28 + 5.8i across c and −0.27 + 5.8i along c."]}, "run_times": {"this_property": ["r²SCAN single point with independent-particle optics (7 atoms, 675 k-points, 103 bands, k·p interpolation between the k-points): 69 s on 4 vCPUs (AMD EPYC)."]}}